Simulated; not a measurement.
{"formula": "La2Si2O7", "space_group": "C2/m", "property": "point defect", "of": {"defect": "Mg on La's site"}, "method": {"name": "DD-RSH-CAM supercell at one k-point, with the atoms held where r²SCAN left them after a search in PBEsol, and corrected for its size", "program": "VASP 6.6.1, with our DFT code for the band gap and the permittivities, and pydefect 0.10.1 for the correction", "known_error": "Four deep acceptors' levels were 0.4 to 1.2 eV deeper than measured."}, "notes": ["Charges from +1 to −1 were calculated, in a supercell of 66 atoms whose images lie 9.5 Å apart. There, at one mean-value k-point, away from Γ, VASP relaxed nine defect structures with PBEsol, and then, with r²SCAN, the best at each charge that the defect held. A relaxation stops, often at its first step in the second functional, once it is predicted to gain under 4 meV more in the first or 8 meV in the second, and that gain is counted. One that runs out of steps may have up to 50 meV left. The size correction (after Kumagai and Oba) uses a static permittivity of 9.8 to 11.5 by axis.", "Only the nearest neighbours are listed, so longer bonds may be left out.", "In our tests on nine oxides of Zn, Cd or main-group metals, DD-RSH-CAM's gap was always wider than the measured one, by 0.7 eV on average. So this gap may be too wide, and levels may lie nearer one edge or both than is given.", "The remaining notes are on the crystal's structure and ground state.", "The gap in r²SCAN is typically 20 to 30% too narrow, by our tests."], "caution": "Some of these results are doubtful; see the notes after them.", "structure": {"cell": {"a": 7.269, "b": 9.497, "c": 4.771, "beta": 100.81}, "sites": [["La", "4g", 0, 0.3029, 0], ["Si", "4i", 0.2116, 0, 0.4194], ["O", "2c", 0, 0, 0.5], ["O", "4i", 0.3647, 0, 0.7146], ["O", "8j", 0.2344, 0.1415, 0.2347]], "relaxed_in": "r²SCAN", "starting_structure": "a calculated one from the Alexandria database"}, "values": {"host_band_gap_eV": 8.13, "stable_charges": [0, -1], "further_charges_may_be_stable": true, "transition_levels": [{"charges": "0/-1", "above_valence_band_eV": 2.54, "below_conduction_band_eV": 5.6}]}, "ground_state": {"method": "r²SCAN", "program": "our DFT code", "energy_above_hull_meV_per_atom": 62, "magnetic_order": "none"}, "notes_on_the_results": {"notes": ["VASP then ran DD-RSH-CAM on three of the defect's structures and on the perfect cell, with the atoms held. Those are the states that were stable in r²SCAN or might become so, and the hybrid hasn't tested any other charge. The valence-band top is the perfect cell's highest level, moved by r²SCAN's step from its k-point to the true top, and the gap of 8.1 eV is DD-RSH-CAM's by our DFT code. DD-RSH-CAM's share of exact exchange falls from 100% at short range to 32% at long range, which is the inverse of the crystal's electronic permittivity, and is half way between at 0.3 Å.", "As the Fermi level rises through the gap, the defect's charge goes from 0 to −1. (0/−1) lies 2.54 eV above the valence-band top and 5.60 eV below the conduction-band bottom. No positive state was found to be stable in the gap (but no starting structure put a second hole into the first one's distortion).", "Counting from the valence-band top, the study from r²SCAN's energies, in HSE06's gap of 6.2 eV, has (0/−1) at 1.64 eV. That puts (0/−1) 4.59 eV below HSE06's conduction-band bottom. That study's energy at a charge of 0 isn't plain r²SCAN's, whose self-interaction tends to spread a carrier. The trapped hole's energy is taken from its orbital, as calculated in the same structure without that carrier.", "At a charge of −1, it has 6 O at 2.13 to 2.29 Å, where La had 6 O at 2.41 to 2.46 Å. At a charge of 0, with one unpaired electron and 86% of the atoms' spin on one O, it has 6 O at 2.03 to 2.45 Å, where La had 6 O at 2.41 to 2.46 Å, and lies 0.3 Å off the site.", "At a charge of 0, DD-RSH-CAM leaves a force of 1.5 eV/Å, net of any in the perfect cell, on an atom, so that state might gain up to some tenths of an eV by relaxing. With self-interaction taken out, the study in r²SCAN traps a hole 1.64 eV from the valence-band top, at a charge of 0. Methods can differ by half an eV or more on such a carrier, even on one structure.", "Much of the conduction-band bottom lies on La, whose 4f levels r²SCAN misplaces, so the defect's levels are less sure than usual.", "The remaining notes are on the crystal's structure and ground state.", "The crystal lies 62 meV per atom above another structure of this formula, in space group P4_1."]}, "run_times": {"this_property": ["Our DFT code, r²SCAN DFPT permittivity and Born charges with their ground state (11 atoms, 75 k-points, further k-points of its own for the field's response): 11 s on 16 vCPUs (AMD EPYC).", "Our DFT code, RPA@r²SCAN dielectric matrix at one q-point with its ground state (11 atoms, 3 k-points, 675 empty bands, 150 eV screening cutoff): 8 s on 16 vCPUs (Intel Xeon).", "Our DFT code, DD-RSH-CAM single point (11 atoms, 36 k-points): 27 s on 16 vCPUs (Intel Xeon).", "Our DFT code, DD-RSH-CAM's screened stand-in single point with band energies (11 atoms, 36 k-points, bands at 3 k-points): 61 s on 16 vCPUs (Intel Xeon).", "Our DFT code, r²SCAN single point (11 atoms, 75 k-points): 8 s on 4 vCPUs (AMD EPYC).", "Our DFT code, HSE06 single point with band energies (11 atoms, 36 k-points, bands at 3 k-points): 42 s on 16 vCPUs (AMD EPYC).", "Our DFT code, r²SCAN single point with band energies (11 atoms, 135 k-points, bands at 4 k-points): 10 s on 4 vCPUs (AMD EPYC).", "Our DFT code, r²SCAN DFPT Γ-point phonons, permittivity and Born charges with their ground state (11 atoms, 75 k-points, further k-points of its own for the field's response): 17 s on 16 vCPUs (AMD EPYC).", "pydefect, finite-size charge corrections, 18 runs: 2 to 3 s each on 4 vCPUs, summing to 40 s.", "Its runs, timed or not, include those on the perfect crystal, and the semilocal search for the defect's structures."]}}